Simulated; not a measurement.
{"formula": "Mg3CuZn2", "space_group": "Cmcm", "property": "orbital make-up of the electronic states", "method": {"name": "r²SCAN, with Löwdin's projections of the states", "program": "our DFT code", "known_error": "In our tests on 61 crystals, our DFT code and VASP agreed within 0.05 eV on a centre and 1 point on a share nine times in ten, but another choice of orbitals often changes a share by 10 to 60% of itself, and typically moves a centre by 0.1 eV, or by 0.3 for an early metal's d and 0.7 for a metal's p."}, "notes": ["Our DFT code projects the states on free atoms' orbitals, made orthogonal by Löwdin's method, and our own script averages over energy, so counts and shares are approximate.", "A shell's centre is the mean energy of the middle 80% of its filled states, over all its element's atoms, and its marks are the means around their 10% and 90% points. Its count includes its share of the bonds, so a formally empty shell has one too.", "In our tests against measurement (in arXiv:1505.05245 and arXiv:2007.11150), r²SCAN put the d states of Zn and Cd 1.6 to 3.2 eV too high.", "Energies are from the Fermi level, and states are counted down to −12 eV, or −17 for Zn 3d. A shell may have gaps between its marks, so its centre is a mean and needn't be a level. Weight in a distant band can pull a mark far out, and the centre too.", "Densities of states are of both spins, and are converged to about 5%, except beside narrow peaks and in dips. Those at the Fermi level are averaged over about 0.1 eV, so beside a steep edge they take in its tail."], "caution": "Some of these results are doubtful; see the notes after them.", "values": {"filled_shells": {"Cu 3d": {"electrons_per_atom": 9.8, "centre_eV": -3.42, "lower_mark_eV": -4.0, "upper_mark_eV": -2.8}, "Zn 3d": {"electrons_per_atom": 10.0, "centre_eV": -7.62, "lower_mark_eV": -8.0, "upper_mark_eV": -7.3}}, "states_at_the_fermi_level_per_eV_per_atom": 0.28, "mean_states_per_eV_per_atom_in_ranges_from_the_fermi_level": {"−1.5 to 0 eV": 0.32, "−0.3 to 0 eV": 0.28, "0 to 0.3 eV": 0.28, "0 to 1.5 eV": 0.3}, "shares_at_the_fermi_level_percent": {"Cu 3d": 3, "Zn 3d": 1, "the rest": 96}, "states_at_the_fermi_level_per_eV_per_atom_of_its_element": {"Cu 3d": 0.053, "Zn 3d": 0.005}}, "structure": {"cell": {"a": 8.162, "b": 9.92, "c": 5.106}, "sites": [["Mg", "4c", 0, 0.0784, 0.25], ["Mg", "8g", 0.1729, 0.7696, 0.25], ["Cu", "4c", 0, 0.3362, 0.25], ["Zn", "8e", 0.3238, 0, 0]], "relaxed_in": "r²SCAN", "starting_structure": "a calculated one from the Alexandria database"}, "ground_state": {"method": "r²SCAN", "program": "our DFT code", "energy_above_hull_meV_per_atom": 92, "magnetic_order": "none"}, "notes_on_the_results": {"notes": ["Within 1.5 eV of the Fermi level the density of states, per eV and atom and averaged over about 0.1 eV, is highest (0.36) at the lower end of that range. Within 1.5 eV of the Fermi level it is lowest (0.27) at +0.65 eV.", "The rest of the states lies in shells that aren't named, such as most elements' outer s, or in no orbital, as between the atoms. At the Fermi level it is so large that the named shells are a poor description. Most metals' empty p shells aren't projected on, so their neighbours' counts and shares take in part of that weight."]}, "run_times": {"this_property": ["Our DFT code, r²SCAN single point with density of states (12 atoms, 252 k-points, 1,573-point k-mesh for the density of states): 35 s on 16 vCPUs (Intel Xeon)."]}}